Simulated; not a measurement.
{"formula": "LaI2Br", "space_group": "Cmcm", "property": "band gap", "method": {"name": "HSE06, without phonons or spin–orbit coupling, but for the values that name the coupling", "program": "dft", "known_error": "In our tests on 150 semiconductors to which it gave 1 to 4 eV, HSE06 missed the measured gap by 0.3 eV on average, and was up to about 1 eV too narrow in ionic ones."}, "notes": ["The change that spin–orbit coupling makes to the gap is from HSE06 made self-consistent with it.", "In our tests on 16 gaps under 4 eV, HSE06 with the coupling was 0.2 eV narrower than measured on average, and it can be 1 eV narrower in an ionic crystal.", "Coordinates of k are in the reciprocal axes of the conventional cell."], "values": {"band_gap_eV": 3.19, "gap_type": "indirect", "valence_top_at": "Γ", "conduction_bottom_at": "zone-boundary point k = (0, 1, 0)", "least_direct_gap_eV": 3.35, "least_direct_gap_at": "zone-boundary point k = (0, 1, 0)", "band_gap_with_spin_orbit_eV": 2.96, "least_direct_gap_with_spin_orbit_eV": 3.17}, "structure": {"cell": {"a": 4.335, "b": 13.704, "c": 9.965}, "sites": [["La", "4c", 0, 0.2399, 0.25], ["I", "8f", 0, 0.1387, 0.5634], ["Br", "4c", 0, 0.5925, 0.25]], "relaxed_in": "r²SCAN+rVV10", "starting_structure": "a calculated one, made by putting other elements into a structure from the Materials Project or the Crystallography Open Database and relaxing it with the learned potential PET-OMat"}, "ground_state": {"method": "r²SCAN+rVV10", "program": "dft", "energy_above_hull_meV_per_atom": 8, "band_gap_eV": 2.61, "band_gap_with_spin_orbit_eV": 2.41, "magnetic_order": "none"}, "run_times": {"this_property": ["HSE06 single point, 2 runs (8 atoms): 11 s (48 k-points) and 11 s (12 k-points) on 16 vCPUs.", "HSE06+SOC single point (8 atoms, 12 k-points): 56 s on 16 vCPUs (Intel Xeon).", "Together these used 21 vCPU-minutes."]}}